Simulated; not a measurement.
{"formula": "SrMn2As2", "space_group": "I4/mmm", "property": "surface energy and band edges", "of": {"face": "(1 0 1)", "termination": "As, with Mn at 0.45 Å beneath it as cut"}, "method": {"name": "r²SCAN on a slab, with HSE06 for the band edges that are marked so", "program": "dft", "known_error": "Magnets with a gap are untested, and on ten faces of other crystals ionisation energies were on average 0.8 eV too low in r²SCAN and 0.4 eV off in HSE06, and up to 1.7 and 1.1 too low."}, "notes": ["The slab was started in the crystal's magnetic order, and no other was tried at the face.", "The band edges are the crystal's own, and leave out the face's states in the gap.", "The moments are sizes, for each element's outermost atoms, however deep those lie. Each is within a sphere whose radius is about 0.4 of its atom's shortest bond, so a change in that bond at the face changes the value by that alone.", "The slab's atoms weren't shaken in DFT, so any distortion that orders the orbitals at the face may have been missed. In our tests with a U on six faces whose ions have a choice of orbitals, shaking lowered two surface energies, by 12 and 23%.", "The slab is bare and stoichiometric. A learned potential (PET-OMat) chose its cut and starting positions, from which r²SCAN relaxed it, with its middle held. A reconstruction may have been missed.", "The remaining notes are on the crystal's structure and ground state.", "r²SCAN can choose the wrong magnetic order, or give one to a crystal that really has none."], "caution": "The crystal's structure or ground state is in some doubt; see the notes after the results.", "values": {"surface_energy_J_per_m2": 0.86, "ionisation_energy_eV": 4.64, "electron_affinity_eV": 4.11, "ionisation_energy_hse06_eV": 5.03, "electron_affinity_hse06_eV": 3.99, "gap_at_face_eV": 0.42, "filled_surface_states_above_valence_top_eV": 0.11, "tensile_surface_stress_averaged_over_directions_N_per_m": 0.2, "outer_atoms_move_out_from_slab_middle_A": {"As": -0.03}, "moment_within_spheres_of_topmost_atoms_μB": {"Mn": 4.02}, "their_moment_within_spheres_in_the_crystal_μB": {"Mn": 3.88}}, "structure": {"cell": {"a": 4.085, "c": 13.083}, "sites": [["Sr", "2a", 0, 0, 0], ["Mn", "4d", 0, 0.5, 0.25], ["As", "4e", 0, 0, 0.3651]], "relaxed_in": "r²SCAN", "starting_structure": "a calculated one from the Open Quantum Materials Database", "slab": {"atoms": 30, "thickness_A": 23.4, "surface_cell": {"a": 4.08, "b": 7.15, "gamma": 106.6}}}, "ground_state": {"method": "r²SCAN", "program": "dft", "energy_above_hull_meV_per_atom": 0, "magnetic_order": "antiferromagnetic"}, "notes_on_the_results": {"notes": ["The cut breaks 14.3 Sr–As (3.38 Å) and 7.1 Mn–As (2.54 Å) bonds per nm², besides 7.1 Mn–Mn (2.89 Å) contacts, for the two new faces together.", "The remaining notes are on the crystal's structure and ground state.", "Without a U, the gap in r²SCAN of a compound with moments on an open d shell can be several times too narrow."]}, "run_times": {"this_property": ["The learned potential PET-OMat, first guess at the structure, which DFT may not use (5 atoms): 8 s on 4 vCPUs (Intel Xeon).", "The learned potential PET-OMat, screening and relaxations of candidate slabs, 3 runs (at most 96 atoms): from 26 s (1 face) to 93 s (12 faces) on 16 vCPUs, summing to 2.5 min.", "r²SCAN relaxation in a fixed cell, 7 runs (spin-polarised, cell with vacuum): from 26 s (20 atoms, 16 k-points, 5 steps) to 5.2 min (40 atoms, 12 k-points, 15 steps) on 16 vCPUs (AMD EPYC), summing to 10 min.", "r²SCAN single point, 6 runs (spin-polarised): from 22 s (5 atoms, 336 k-points) to 58 s (20 atoms, 25 k-points, cell with vacuum) on 4 vCPUs, summing to 3.9 min.", "r²SCAN single point, 8 runs (spin-polarised): from 17 s (20 atoms, 16 k-points, cell with vacuum) to 63 s (30 atoms, 28 k-points, cell with vacuum) on 16 vCPUs (AMD EPYC), summing to 5.6 min.", "r²SCAN single point with band energies, 3 runs (30 atoms, spin-polarised, cell with vacuum): from 85 s (25 k-points, bands at 28 k-points) to 2.0 min (28 k-points, bands at 32 k-points) on 16 vCPUs (AMD EPYC), summing to 5.3 min.", "r²SCAN single point with band energies, 2 runs (5 atoms, bands at 1 k-point, spin-polarised): 8 s (75 k-points) and 10 s (147 k-points) on 4 vCPUs (AMD EPYC).", "HSE06 single point with band energies (5 atoms, 75 k-points, bands at 6 k-points, spin-polarised): 24 s on 16 vCPUs (AMD EPYC).", "HSE06 single point, 3 runs (20 atoms, spin-polarised, cell with vacuum): from 97 s (8 k-points) to 2.8 min (16 k-points) on 16 vCPUs (AMD EPYC), summing to 6.2 min.", "Together these used 8.4 vCPU-hours.", "These runs were for 4 cuts of its faces together."]}}